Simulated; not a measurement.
{"formula": "FeCO3", "space_group": "R-3c", "property": "the elastic constants, and the bulk, shear and Young's moduli", "method": {"name": "small strains, starting from the crystal as relaxed in r²SCAN+rVV10", "program": "our DFT code", "run_in": "r²SCAN+rVV10", "as_run": ["Our DFT code strained the relaxed crystal, in r²SCAN+rVV10."], "by_quantity": ["bulk modulus: r²SCAN+rVV10, Hill's mean"], "in_general": "The cell is strained slightly along each independent direction, its atoms are relaxed, and the elastic constants are read from the stresses, in the ground state's own method and magnetic order. The moduli are Hill's means for a dense polycrystal at 0 K. They say how a perfect crystal gives at first, and nothing of when it yields or breaks. Our DFT code, VASP or ABINIT gives the forces and stresses, and our own scripts fit the constants to them. Outside our DFT code they also relax the atoms, and they correct VASP's stress for its cutoff."}, "notes": ["Our DFT code strained the relaxed crystal, in r²SCAN+rVV10."], "structure": {"cell": {"a": 4.669, "c": 15.136}, "sites": [["Fe", "6b", 0, 0, 0], ["C", "6a", 0, 0, 0.25], ["O", "18e", 0.2755, 0, 0.25]], "relaxed_in": "r²SCAN+rVV10", "starting_structure": "a measured one from the Crystallography Open Database"}, "values": {"bulk_modulus_in_GPa": 131, "shear_modulus_in_GPa": 49, "Young's_modulus_in_GPa": 129}, "notes_on_the_results": {"notes": ["Elastic constants in GPa (atoms relaxed under strains of about 1%, x along a and y in the plane of a and b, averaged over magnetic domains): C₁₁ = 237, C₁₂ = 124, C₁₃ = 87.7, C₃₃ = 150, C₄₄ = 44.0, C₁₄ = 12.5.", "A polycrystal, by Hill's mean: bulk modulus 131 GPa, shear modulus 48.5 GPa, Young's modulus 129 GPa, Poisson's ratio 0.33."]}, "run_times": {"this_calculation": ["Our DFT code, r²SCAN+rVV10 relaxation in a fixed cell for the elastic constants, 7 runs (20 atoms, 96 k-points, spin-polarised): from 65 s (4 steps) to 4.8 min (7 steps) on 16 vCPUs, summing to 15 min.", "Our DFT code, r²SCAN+rVV10 relaxation in a fixed cell for the elastic constants, 2 runs (20 atoms, 96 k-points, spin-polarised): 5.2 min (7 steps) and 5.9 min (8 steps) on 32 vCPUs (AMD EPYC).", "Our DFT code, r²SCAN+rVV10 relaxation in a fixed cell for the elastic constants, with its SCF unconverged, 2 runs (20 atoms, 96 k-points, spin-polarised): 62 s to 2.8 min each on 16 vCPUs.", "Together these used 11 vCPU-hours."]}}